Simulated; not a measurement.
{"formula": "Hg2Cd", "space_group": "I4/mmm", "property": "Seebeck coefficient against doping and temperature", "of": {"carriers": "electrons"}, "method": {"name": "Boltzmann equation at a constant relaxation time, on r²SCAN's bands with spin–orbit coupling", "program": "The DFT code and BoltzTraP2 26.3.1", "known_error": "In our tests on six undoped semimetals at 300 K, it had the wrong sign in four, and missed the measured coefficients by 9 to 177 μV/K. In later tests with the DFT code on ScAs and WSi₂, whose bands overlap by over 1 eV, it had the right signs, and missed their small coefficients by up to 7 μV/K. Our only test on a doped crystal whose bands overlap by over 0.1 eV in r²SCAN was Cu₃SbSe₄, which is really a semiconductor, and there it missed measured coefficients by up to 340 μV/K."}, "notes": ["Each mass is that of one parabolic band with as many electrons and the same conductivity or Seebeck coefficient. Those are of the electrons alone, and count the undoped crystal's own among them.", "The values without an axis are for grains of all orientations side by side.", "While one sign of carrier conducts, the coefficient depends on how the relaxation time changes with energy, and not on its length. The second set of values has scattering in proportion to the density of states, which in doped crystals missed measurements by more, nearly always falling short, and sometimes had the wrong sign. Among undoped semimetals it had the measured sign in CoSi, NbP, NbAs, TaAs and ScAs, but on r²SCAN's bands not in Fe₂VAl.", "Doping only moves the Fermi level in the static crystal's bands, which is crude at 10²¹ per cm³. Phonon drag and polarons are left out, and whether the crystal can be so doped or so heated isn't calculated."], "caution": "Some of these results are doubtful; see the notes after them.", "values": {"seebeck_coefficient_microvolt_per_K": null}, "structure": {"cell": {"a": 4.082, "c": 8.589}, "sites": [["Hg", "4e", 0, 0, 0.3328], ["Cd", "2a", 0, 0, 0]], "relaxed_in": "r²SCAN", "starting_structure": "a calculated one from the Materials Project"}, "ground_state": {"method": "r²SCAN", "program": "dft", "energy_above_hull_meV_per_atom": 8, "magnetic_order": "none"}, "notes_on_the_results": {"notes": ["The interpolation misses further points by about 21 meV, which is more than our check allows. So the figures are only a guide, and aren't counted as this crystal's values.", "The undoped crystal's own electrons and holes change the coefficient by 10 μV/K or more up to 10²¹ per cm³ at 300 K, up to 10²¹ at 600 K and up to 10²¹ at 900 K, and the second set's often at heavier doping and lower temperature too. Those values, of which some even have their sign reversed, hang on the overlap, and on giving electrons and holes the same relaxation time. r²SCAN can close a real gap.", "The bands have an overlap of 3.76 eV, against an overlap of 3.88 eV without spin–orbit coupling. A narrow gap or an overlap can change much with the method, and these results with it.", "Within 0.3 eV of their bottom, the conduction bands have minima at a point near k = (0.39, 0.39, 1) (4 valleys). Here k is in the reciprocal axes of the conventional cell. Valleys with a barrier of under 15 meV between them count as one.", "BoltzTraP2 interpolated the bands from 851 k-points that symmetry leaves distinct, and misses further points in and around the overlap by about 21 meV.", "If the real crystal has a gap, even HSE06 may leave it too narrow or closed, since the structure was relaxed without one, which can move the bonds that set it.", "The undoped values hang on the overlap, and the coefficient above all on the assumption that electrons and holes have the same relaxation time.", "No doping that was calculated gives the coefficient the carriers' own sign, so they have no power factor.", "The remaining notes are on the crystal's structure and ground state.", "Learned potentials relaxed some other structures of this formula and put them higher, and DFT didn't calculate them, so one may still be lower."]}, "run_times": {"this_property": ["r²SCAN+SOC single point with band energies (3 atoms, 800 k-points, bands at 66 k-points): 29 s on 4 vCPUs (Intel Xeon).", "r²SCAN+SOC single point with band energies, 3 runs (3 atoms, 800 k-points): from 8 s (bands at 266 k-points) to 28 s (bands at 270 k-points) on 16 vCPUs, summing to 46 s.", "BoltzTraP2, band interpolation and Boltzmann transport (3 atoms, 6 bands, 851 irreducible k-points): 58 s on 4 vCPUs (AMD EPYC).", "BoltzTraP2, band interpolation and search for valleys (3 atoms, 6 bands, 851 irreducible k-points): 49 s on 4 vCPUs (AMD EPYC).", "Together these used 21 vCPU-minutes."]}}